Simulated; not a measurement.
{"material": "amorphous Si₅₈Ba₂₆Zr₁₆ oxide", "family": "silicate glasses and oxynitrides", "design": {"base": "Si", "second": "Ba", "second_percent": 26, "third": "Zr", "third_percent": 16, "fourth": null, "fourth_percent": 0, "nitrogen": 0}, "nominal_atomic_percent": {"Ba": 9.49, "O": 63.5, "Si": 21.17, "Zr": 5.84}, "method": "One cell of this glass, which learned potentials quenched from the melt and DFT then relaxed. One cell's values scatter about the glass's. Springs kept the hot anions from pairing. So fast a quench leaves more disorder than a real glass has, and the composition may really crystallise or unmix. VASP then calculated the cells in r²SCAN+rVV10 at one k-point, without spin. A learned potential proposes how the ions follow a strain or a field, and directions in which it slides are pinned. That can leave one cell's modulus a fifth too high. The moduli are Voigt's averages, an upper bound. Neighbours are counted within 1.32 times the cation's usual distance to its three nearest anions, and their means are over the cations. The mean bond length averages each kind of bond's median. The formation energy is from the elements' crystals and molecules, with no correction. The electrons' responses are plain r²SCAN's. The spectrum is of independent electrons on a finer mesh, with the empty bands raised by HSE06's shift. Tauc's line is fitted where α is 30,000 to 200,000 per cm, and no gap is given where it ends well below the cells' lowest transitions. The index is at 633 nm, from ε∞ in a finite field, with that spectrum's dispersion.", "check_against_measurements": {"summary": "Against measurements on dense films and bulk glasses of oxides and oxynitrides, this method's mean error, and its root-mean-square error in a change, were: density 1% low and 5% (45 cases); Young's modulus 18% low and 21% (29 cases); index 1% high and 3% (34 cases); dielectric constant κ 3% low and 37% (76 cases); Tauc gap 13% low and 23% (31 cases, and 1 with no value). Over amorphous materials of all sorts, they were 1% high and 2% for 50 bond lengths, and 1% high and 13% for 53 coordination numbers. No formation energy or thermal conductivity was compared.", "properties": {"density": {"bar": "met", "least_change_taken_as_resolved": "12%"}, "Young's modulus": {"bar": "missed, with an error in a change of 21% (23% among films), against a bar of 11% and 64% for predicting no change", "least_change_taken_as_resolved": "26%"}, "refractive index": {"bar": "missed, with an error in a change of 4.1% among films, against a bar of 3.5% and 19% for predicting no change", "least_change_taken_as_resolved": "7%"}, "dielectric constant κ": {"bar": "missed, with an error in a change of 37% (45% among films), against a bar of 15% and 90% for predicting no change", "least_change_taken_as_resolved": "57%"}, "Tauc gap": {"bar": "missed, with an error in a change of 23%, against a bar of 9% and 39% for predicting no change", "least_change_taken_as_resolved": "26%"}, "mean bond length": {"bar": "missed, with an error in a change of 2.7% among films, against a bar of 2% and 22% for predicting no change", "least_change_taken_as_resolved": "4%"}, "mean coordination number": {"bar": "missed, with an error in a change of 13% (15% among films), against a bar of 10% and 69% for predicting no change", "least_change_taken_as_resolved": "17%"}}}, "atoms_in_the_cell": {"Ba": 9, "O": 63, "Si": 21, "Zr": 6}, "density_g_per_cm3": 3.799, "youngs_modulus_gpa": 70.581, "mean_coordination": 5.25, "mean_bond_length_angstrom": 2.151, "formation_energy_ev_per_atom": -3.203, "bulk_modulus_gpa": 54.379, "shear_modulus_gpa": 27.492, "failures": [], "structure_from_the_learned_potential": {"cubic_cell_side_angstrom": 11.436, "positions_angstrom": {"Ba": [[4.005, 1.028, 2.725], [9.606, 10.25, 5.601], [5.035, 5.281, 1.702], [8.784, 2.918, 8.0], [6.612, 4.894, 5.257], [1.709, 8.236, 2.612], [5.196, 9.079, 4.866], [4.949, 1.715, 9.22], [4.253, 5.555, 8.671]], "O": [[1.232, 6.416, 0.759], [9.449, 9.443, 0.834], [10.212, 11.254, 10.565], [7.381, 1.852, 4.824], [5.862, 9.78, 2.448], [0.215, 2.76, 8.27], [2.822, 7.663, 10.325], [7.877, 7.898, 9.552], [9.139, 5.649, 6.933], [2.01, 3.87, 1.216], [6.849, 6.383, 3.176], [0.083, 5.832, 5.56], [6.959, 10.77, 5.509], [0.691, 9.288, 5.31], [4.987, 6.789, 6.331], [8.673, 2.569, 2.695], [8.551, 5.238, 9.231], [1.669, 2.119, 10.575], [1.139, 5.281, 3.139], [0.732, 3.092, 5.622], [3.474, 10.104, 9.222], [2.546, 5.552, 6.549], [6.014, 3.241, 3.064], [6.897, 1.266, 7.395], [6.302, 5.991, 10.498], [9.251, 11.378, 3.078], [3.747, 3.933, 10.617], [3.226, 2.912, 4.7], [10.265, 6.439, 10.852], [6.426, 8.074, 0.552], [7.127, 10.716, 0.308], [4.223, 7.732, 2.138], [9.704, 3.845, 5.234], [5.38, 1.398, 0.256], [1.591, 8.621, 8.192], [1.02, 4.368, 10.267], [6.71, 3.513, 9.764], [3.034, 1.947, 7.183], [2.616, 7.712, 5.278], [0.166, 6.57, 8.559], [1.291, 0.356, 5.326], [10.345, 1.422, 6.271], [6.849, 0.847, 2.3], [10.346, 2.471, 10.377], [8.327, 8.582, 3.43], [2.895, 10.285, 3.884], [0.527, 9.186, 0.119], [5.247, 8.194, 9.635], [10.456, 8.721, 9.706], [8.182, 1.536, 11.403], [3.76, 5.52, 4.306], [8.27, 4.78, 0.315], [4.981, 3.571, 6.743], [10.222, 8.084, 6.934], [10.929, 1.949, 3.708], [1.266, 11.267, 8.248], [4.971, 1.15, 5.496], [2.964, 10.176, 6.563], [9.227, 6.663, 1.848], [10.524, 1.304, 1.24], [10.785, 4.616, 1.269], [4.226, 9.548, 0.247], [9.134, 6.257, 4.408]], "Si": [[0.385, 2.899, 9.83], [9.633, 5.63, 0.67], [9.827, 1.412, 2.681], [7.462, 4.792, 10.314], [10.471, 9.677, 11.035], [0.885, 5.057, 1.562], [6.808, 0.818, 0.583], [9.776, 1.217, 11.253], [7.191, 2.193, 3.228], [3.876, 8.877, 10.235], [4.076, 2.463, 6.024], [6.579, 7.634, 10.41], [2.282, 3.595, 11.061], [6.581, 0.838, 5.895], [9.935, 5.468, 5.561], [5.161, 8.784, 1.388], [8.334, 6.966, 3.168], [3.59, 6.477, 5.621], [1.969, 10.331, 5.21], [2.306, 10.051, 8.069], [10.702, 2.557, 5.18]], "Zr": [[0.676, 7.561, 6.681], [1.918, 4.54, 4.826], [0.722, 7.443, 10.366], [1.11, 1.393, 7.024], [9.546, 6.972, 8.678], [8.008, 10.062, 2.043]]}}, "structure_relaxed_by_dft": {"cubic_cell_side_angstrom": 11.391, "positions_angstrom": {"Ba": [[3.987, 0.994, 2.722], [9.565, 10.201, 5.566], [4.98, 5.253, 1.725], [8.715, 2.934, 7.896], [6.601, 4.895, 5.259], [1.678, 8.192, 2.637], [5.173, 9.039, 4.89], [4.928, 1.639, 9.168], [4.289, 5.472, 8.682]], "O": [[1.23, 6.378, 0.753], [9.412, 9.44, 0.818], [10.169, 11.219, 10.463], [7.384, 1.862, 4.812], [5.821, 9.779, 2.478], [0.202, 2.822, 8.181], [2.827, 7.603, 10.296], [7.852, 7.883, 9.54], [9.066, 5.623, 6.852], [1.967, 3.814, 1.218], [6.803, 6.388, 3.2], [0.105, 5.792, 5.549], [6.962, 10.72, 5.429], [0.691, 9.248, 5.308], [4.995, 6.771, 6.381], [8.668, 2.588, 2.667], [8.45, 5.229, 9.147], [1.605, 2.098, 10.49], [1.164, 5.292, 3.137], [0.759, 3.073, 5.586], [3.442, 10.077, 9.229], [2.568, 5.486, 6.581], [6.01, 3.257, 3.066], [6.877, 1.222, 7.366], [6.279, 5.981, 10.522], [9.246, 11.356, 3.043], [3.732, 3.862, 10.604], [3.234, 2.902, 4.663], [10.228, 6.359, 10.775], [6.404, 8.066, 0.604], [7.066, 10.677, 0.296], [4.194, 7.7, 2.186], [9.686, 3.825, 5.167], [5.328, 1.414, 0.277], [1.549, 8.588, 8.22], [1.021, 4.375, 10.217], [6.609, 3.515, 9.685], [3.027, 1.921, 7.148], [2.598, 7.658, 5.345], [0.157, 6.513, 8.503], [1.301, 0.37, 5.298], [10.314, 1.413, 6.21], [6.849, 0.86, 2.288], [10.262, 2.497, 10.276], [8.326, 8.564, 3.398], [2.902, 10.208, 3.899], [0.541, 9.159, 0.092], [5.24, 8.194, 9.636], [10.405, 8.663, 9.662], [8.132, 1.538, 11.329], [3.788, 5.515, 4.334], [8.252, 4.676, 0.274], [4.986, 3.538, 6.718], [10.169, 8.03, 6.892], [10.947, 1.957, 3.64], [1.222, 11.237, 8.261], [4.963, 1.124, 5.454], [2.937, 10.138, 6.584], [9.116, 6.64, 1.764], [10.502, 1.32, 1.177], [10.728, 4.588, 1.3], [4.182, 9.513, 0.295], [9.167, 6.243, 4.317]], "Si": [[0.353, 2.929, 9.747], [9.58, 5.57, 0.643], [9.821, 1.429, 2.628], [7.4, 4.76, 10.261], [10.431, 9.649, 10.969], [0.877, 5.03, 1.57], [6.763, 0.832, 0.575], [9.723, 1.227, 11.156], [7.19, 2.208, 3.215], [3.855, 8.843, 10.231], [4.073, 2.439, 5.989], [6.564, 7.624, 10.416], [2.253, 3.548, 11.017], [6.575, 0.822, 5.852], [9.907, 5.447, 5.5], [5.125, 8.759, 1.436], [8.296, 6.951, 3.129], [3.601, 6.44, 5.67], [1.965, 10.291, 5.213], [2.265, 10.02, 8.087], [10.689, 2.542, 5.12]], "Zr": [[0.687, 7.515, 6.673], [1.936, 4.533, 4.826], [0.728, 7.401, 10.315], [1.095, 1.39, 7.008], [9.492, 6.941, 8.626], [7.964, 10.052, 2.04]]}}, "run_times": ["melt and quench on the learned potential PET-MAD-S 1.6 (with VASP's single points, to correct its pressure), 6 runs (98 to 101 atoms): 8,171 to 10,691 s each on 4 vCPUs (AMD EPYC).", "r²SCAN+rVV10 relaxation in VASP, 6 runs (98 to 101 atoms): 272 to 2,135 s each on 16 vCPUs (AMD EPYC).", "r²SCAN response to a field in VASP, 4 runs (98 to 101 atoms): 1,165 to 2,650 s each on 16 vCPUs (AMD EPYC).", "r²SCAN+rVV10 force constants in VASP, 4 runs (98 to 101 atoms): 494 to 803 s each on 16 vCPUs (AMD EPYC).", "r²SCAN+rVV10 elastic constants in VASP, 6 runs (98 to 101 atoms): 1,061 to 1,335 s each on 16 vCPUs (AMD EPYC).", "HSE06 levels in VASP, 4 runs (98 to 101 atoms): 271 to 303 s each on 16 vCPUs (AMD EPYC).", "r²SCAN optical spectrum in VASP, 4 runs (98 to 101 atoms): 523 to 1,215 s each on 16 vCPUs (AMD EPYC, Intel Xeon)."]}